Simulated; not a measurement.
{"formula": "K2CuVSe4", "space_group": "Fddd", "property": "Seebeck coefficient against doping and temperature", "of": {"carriers": "electrons"}, "method": {"name": "Boltzmann equation at a constant relaxation time, on r²SCAN's bands with spin–orbit coupling and without rVV10", "program": "The DFT code and BoltzTraP2 26.3.1", "known_error": "In our only tests with gaps over 1 eV in r²SCAN, on three oxides and TiCoSb, whose gaps reach 2.2 eV, it fell short of all 14 measured coefficients, typically by a third. Our checks add no k-points between the lines that a note describes, so a value can occasionally be off by several times what they show, above all where many bands cross near an edge, as in a supercell."}, "notes": ["Each mass is that of one parabolic band with as many electrons and the same conductivity or Seebeck coefficient. Those are of the electrons alone, and count the undoped crystal's own among them.", "While one sign of carrier conducts, the coefficient depends on how the relaxation time changes with energy, and not on its length. The second set of values has scattering in proportion to the density of states, which in doped crystals missed measurements by more, nearly always falling short, and sometimes had the wrong sign.", "Doping only moves the Fermi level in the static crystal's bands, which is crude at 10²¹ per cm³. Phonon drag and polarons are left out, and whether the crystal can be so doped or so heated isn't calculated.", "The remaining notes are on the crystal's structure and ground state.", "r²SCAN+rVV10 puts Cu's and Ag's filled d levels too high, so such a compound's gap is typically 0.6 to 1.1 eV too narrow, and can close."], "caution": "Some of these results are doubtful; see the notes after them.", "values": {"net_doping_per_cm3": [1e+18, 1e+19, 1e+20, 1e+21], "seebeck_coefficient_microvolt_per_K": {"300 K": [-655, -457, -262, -88], "600 K": [-733, -535, -337, -148], "900 K": [-259, -567, -381, -187]}, "seebeck_coefficient_with_scattering_by_density_of_states_microvolt_per_K": {"300 K": [-613, -416, -224, -64], "600 K": [-691, -493, -296, -104], "900 K": [-144, -522, -339, -144]}, "seebeck_coefficient_by_axis_microvolt_per_K": {"a": {"300 K": [-658, -460, -265, -89], "600 K": [-736, -538, -341, -153], "900 K": [-150, -567, -384, -191]}, "b": {"300 K": [-662, -463, -268, -86], "600 K": [-724, -526, -328, -131], "900 K": [-445, -557, -364, -167]}, "c": {"300 K": [-592, -394, -197, -103], "600 K": [-755, -557, -365, -222], "900 K": [-561, -634, -442, -258]}}, "conductivity_over_relaxation_time_1e18_per_ohm_m_s": {"300 K": [0.011, 0.11, 1.1, 8.9], "600 K": [0.0083, 0.083, 0.82, 7.0], "900 K": [0.011, 0.062, 0.61, 5.4]}, "conductivity_over_relaxation_time_by_axis_1e18_per_ohm_m_s": {"a": {"300 K": [0.019, 0.19, 1.8, 15], "600 K": [0.014, 0.14, 1.4, 12], "900 K": [0.022, 0.11, 1.1, 9.7]}, "b": {"300 K": [0.012, 0.12, 1.2, 11], "600 K": [0.0092, 0.092, 0.91, 7.6], "900 K": [0.01, 0.065, 0.63, 5.4]}, "c": {"300 K": [0.0021, 0.021, 0.18, 0.73], "600 K": [0.0012, 0.012, 0.12, 1.1], "900 K": [0.0017, 0.011, 0.11, 1.1]}}, "undoped_seebeck_coefficient_microvolt_per_K": {"600 K": 305, "900 K": 273}, "undoped_seebeck_coefficient_with_scattering_by_density_of_states_microvolt_per_K": {"600 K": 435, "900 K": 351}, "undoped_seebeck_coefficient_by_axis_microvolt_per_K": {"a": {"600 K": 443, "900 K": 380}, "b": {"600 K": 6, "900 K": 8}, "c": {"600 K": null, "900 K": -119}}, "undoped_conductivity_over_relaxation_time_1e18_per_ohm_m_s": {"600 K": 0.00017, "900 K": 0.011}, "undoped_conductivity_over_relaxation_time_by_axis_1e18_per_ohm_m_s": {"a": {"600 K": 0.00034, "900 K": 0.024}, "b": {"600 K": 0.00014, "900 K": 0.0079}, "c": {"600 K": 1.8e-05, "900 K": 0.0012}}, "undoped_carriers_of_each_sign_per_cm3": {"600 K": 7300000000000000.0, "900 K": 5.9e+17}, "fermi_level_above_the_conduction_band_bottom_eV": {"300 K": [-0.14, -0.08, -0.01, 0.08], "600 K": [-0.33, -0.21, -0.09, 0.05], "900 K": [-0.53, -0.37, -0.19, 0.0]}, "conductivity_mass_in_electron_masses": {"300 K": [2.5, 2.5, 2.6, 3.2], "600 K": [3.4, 3.4, 3.5, 4.0], "900 K": [4.6, 4.6, 4.6, 5.2]}, "seebeck_mass_in_electron_masses": {"300 K": [3.5, 3.5, 3.5, 3.1], "600 K": [3.2, 3.2, 3.2, 3.0], "900 K": [3.0, 3.0, 3.0, 2.9]}, "highest_power_factor_over_relaxation_time_1e10_W_per_m_K2_s": {"300 K": 9.3, "600 K": 16, "900 K": 19}, "doping_at_that_power_factor_per_cm3": {"300 K": 3e+20, "600 K": 7e+20, "900 K": 1e+21}, "seebeck_coefficient_at_that_power_factor_microvolt_per_K": {"300 K": -164, "600 K": -178, "900 K": -187}, "gap_of_these_bands_eV": 1.16}, "structure": {"origin_choice": 2, "cell": {"a": 5.588, "b": 13.163, "c": 23.234}, "sites": [["K", "16g", 0.125, 0.125, 0.4444], ["Cu", "8a", 0.125, 0.125, 0.125], ["V", "8b", 0.125, 0.125, 0.625], ["Se", "32h", 0.109, 0.2736, 0.9322]], "relaxed_in": "r²SCAN+rVV10", "starting_structure": "a measured one from the Crystallography Open Database"}, "ground_state": {"method": "r²SCAN+rVV10", "program": "dft", "energy_above_hull_meV_per_atom": 0, "magnetic_order": "none"}, "notes_on_the_results": {"notes": ["The undoped crystal's own electrons and holes change the coefficient by 10 μV/K or more up to 10¹⁹ per cm³ at 900 K, and the second set's often at heavier doping and lower temperature too. Those values hang on the gap, and on giving electrons and holes the same relaxation time. r²SCAN usually makes a gap too narrow.", "The bands have a gap of 1.16 eV, against a gap of 1.17 eV without spin–orbit coupling.", "Within 0.3 eV of their bottom, the conduction bands have minima at the zone-boundary point k = (0, 0, 1) (one valley, shared by 2 bands), at Γ (one valley, 0.15 eV higher), at the zone-boundary point k = (0, 0, 1) (one valley, 0.22 eV higher) and at the zone-boundary point k = (0, 1, 0) (one valley, 0.26 eV higher). Here k is in the reciprocal axes of the conventional cell. Valleys with a barrier of under 15 meV between them count as one. Where two bands cross, the interpolation can make the crossing look like a valley.", "The sums count the calculated bands' states within 1.2 eV of the band edges, with BoltzTraP2's limit on the Fermi function's argument (fd._FD_XMAX) set to 60. For the second set, our script finds the mean squared velocity at each energy in bins of 0.005 meV, on up to eight randomly shifted k-meshes.", "BoltzTraP2 interpolated the bands from 455 k-points that symmetry leaves distinct, and misses further points near the edges by about 1 meV. The crystal's lattice planes lie up to 11.6 Å apart, so each k-point near a band edge was put on a line of 16 across the zone, at right angles to those planes. As a check, the sums were repeated with lines of half as many, and with a Fourier series that is smoother from one line to the next, each time with other random shifts. That changes the given tables of Seebeck coefficients and conductivities by 5% or less, with a coefficient's size taken as at least 86 μV/K and at most 500. Any that it changes by over 5%, or doesn't give, is null, as is an axis's coefficient wherever its conductivity is. So is any mass or power factor that rests on one, or itself changes by over 10%, or whose best doping isn't settled.", "The undoped values hang on the gap, and the coefficient above all on the assumption that electrons and holes have the same relaxation time. At 600 K they hold only for a perfect crystal, since a real one's defects can outnumber so few carriers. At 300 K so few carriers cross the gap that they aren't given.", "The values without an axis are for grains of all orientations side by side. It can conduct under 5% as well along c as it does at best, so the coefficient there is of little use, and a few carriers of the other sign can set it.", "The highest power factor is sought among the dopings of 10¹⁷ to 10²¹ per cm³ that give the coefficient the carriers' own sign, and leave the Fermi level within 0.5 eV of the gap. At 900 K it is still rising at one of those limits."]}, "run_times": {"this_property": ["r²SCAN single point, 2 runs (16 atoms): 14 s (20 k-points) and 43 s (120 k-points) on 4 vCPUs (AMD EPYC).", "r²SCAN single point with band energies (16 atoms, 20 k-points, bands at 43 k-points): 16 s on 16 vCPUs (AMD EPYC).", "r²SCAN single point with band energies, 2 runs (16 atoms, 20 k-points): 24 s (bands at 15 k-points) and 29 s (bands at 28 k-points) on 4 vCPUs (AMD EPYC).", "r²SCAN+SOC single point with band energies, 2 runs (16 atoms, 20 k-points): 29 s (bands at 32 k-points) and 72 s (bands at 104 k-points) on 16 vCPUs (AMD EPYC).", "r²SCAN+SOC single point with band energies, 3 runs (16 atoms, 20 k-points): from 2.8 min (bands at 122 k-points) to 3.8 min (bands at 121 k-points) on 16 vCPUs (Intel Xeon), summing to 9.9 min.", "BoltzTraP2, band interpolation and Boltzmann transport, 3 runs (16 atoms, 16 bands): from 13 s to 15 s (both of those: 455 irreducible k-points) on 4 vCPUs (AMD EPYC), summing to 41 s.", "BoltzTraP2, band interpolation and search for valleys (16 atoms, 16 bands, 96 irreducible k-points): 2 s on 4 vCPUs (Intel Xeon).", "Together these used 3.3 vCPU-hours."]}}